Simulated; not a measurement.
{"formula": "YMg", "space_group": "P4/nmm", "property": "altermagnetism and spin splitting", "method": {"name": "r²SCAN", "program": "dft", "known_error": "Its classing of a given order agreed with a second analysis for all 137 antiferromagnets in our tests, so it is as sure as the calculated order and structure."}, "notes": ["In the calculated order, spins are opposed in half of the Y–Y pairs at 3.50 Å and in 1/4 at 3.61 Å. The real crystal's pattern can be another.", "The remaining notes are on the crystal's structure and ground state.", "r²SCAN can give a metal moments that are too large, or that the real one lacks, and can choose the wrong order."], "caution": "The crystal's structure or ground state is in some doubt; see the notes after the results.", "structure": {"origin_choice": 2, "cell": {"a": 3.5, "c": 9.195}, "sites": [["Y", "2c", 0.25, 0.25, 0.1428], ["Mg", "2c", 0.25, 0.25, 0.6025]], "relaxed_in": "r²SCAN", "starting_structure": "a calculated one from the Alexandria database"}, "values": {"is_altermagnet": false, "largest_spin_moment_within_a_sphere_μB": 0.16}, "ground_state": {"method": "r²SCAN", "program": "dft", "energy_above_hull_meV_per_atom": 68, "magnetic_order": "antiferromagnetic", "kind_of_order_is_decided_in_this_method": false}, "notes_on_the_results": {"notes": ["It isn't an altermagnet, since a translation takes one spin's atoms to the other's, which makes the two spins' bands the same at every k-point. None of the orders that were searched is one.", "The remaining notes are on the crystal's structure and ground state.", "The crystal lies 68 meV per atom above another structure of this formula, a measured one (COD 1539461) in space group Pm-3m.", "The magnetic order is undecided, since the lowest states are too close to rank with confidence.", "In its magnetic order, a distortion strains the crystal by up to 0.3%, which is averaged out in the structure that is given."]}}